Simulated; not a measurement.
{"material": "amorphous Sb₄₀Ge₉Te₅₁", "family": "selector and phase-change alloys", "design": {"base": "Te", "second": "Ge", "second_percent": 9, "third": "Sb", "third_percent": 40, "fourth": null, "fourth_percent": 0}, "nominal_atomic_percent": {"Ge": 9.0, "Sb": 40.0, "Te": 51.0}, "method": "One cell of this glass, which learned potentials quenched from the melt and DFT then relaxed. One cell's values scatter about the glass's. The melts were cooled under a load, which was chosen to bring six trial glasses near their measured densities. So fast a quench leaves more disorder than a real glass has, and the composition may really crystallise or unmix. The cells were relaxed in r²SCAN+rVV10 at one k-point, without spin, first by VASP and then more tightly by our DFT code, which moved this cell's atoms by up to 0.66 Å. The density, the neighbours, the spectrum and HSE06's levels are our DFT code's, of the cells as it left them. The moduli, the formation energy and any dielectric constant are VASP's, of the cells as VASP had left them. A cell counts as relaxed if no force is over 0.15 eV/Å. A learned potential proposes how the ions follow a strain or a field, and directions in which it slides are pinned. That can leave one cell's modulus a fifth too high. The moduli are Voigt's averages, an upper bound. Neighbours are counted within 0.4 Å of the sum of their covalent radii but not across four-membered rings, and their means are over the atoms. The mean bond length averages each kind of bond's median. The formation energy is from the elements' crystals and molecules, whose runs had their own cutoff and k-meshes, with no correction. The electrons' responses are plain r²SCAN's. The spectrum is our DFT code's, of independent electrons on a 2×2×2 mesh, with the empty bands raised by HSE06's shift. Tauc's line is fitted where α is 100,000 to 400,000 per cm. The index is at 1550 nm, from that spectrum alone. The index leaves out the defects' absorption, below the Tauc gap or under 0.25 eV in r²SCAN. A nearly gapless cell's index can be a fifth from the others'.", "check_against_measurements": {"summary": "Against measurements on chalcogenide films and glasses, this method's mean error, and its root-mean-square error in a change, were: density 3% low and 4% (32 cases, and 1 with no value); Young's modulus 14% low and 20% (32 cases); index 7% high and 11% (18 cases); dielectric constant κ 4% high and 24% (8 cases, and 2 with no value); Tauc gap 22% low and 29% (27 cases). Over amorphous materials of all sorts, they were 1% high and 2% for 50 bond lengths, and 1% high and 13% for 53 coordination numbers. Between like materials the Tauc gap did no better than predicting no change. There were too few cases to judge dielectric constant κ. No formation energy or thermal conductivity was compared. The check didn't have our DFT code's relaxation, spectra and levels, so the errors with those are untested.", "properties": {"density": {"bar": "met", "least_change_taken_as_resolved": "10%"}, "Young's modulus": {"bar": "missed, with an error in a change of 20%, against a bar of 13% and 44% for predicting no change", "least_change_taken_as_resolved": "22%"}, "refractive index": {"bar": "missed, with an error in a change of 11%, against a bar of 3.5% and 22% for predicting no change", "least_change_taken_as_resolved": "13%"}, "mean bond length": {"bar": "missed, with an error in a change of 2.7% among films, against a bar of 2% and 22% for predicting no change", "least_change_taken_as_resolved": "4%"}, "mean coordination number": {"bar": "missed, with an error in a change of 13% (15% among films), against a bar of 10% and 69% for predicting no change", "least_change_taken_as_resolved": "17%"}}, "failed": {"Tauc gap, between like materials": "an error in a change of 29%, against a bar of 9% and 24% for predicting no change"}}, "atoms_in_the_cell": {"Ge": 9, "Sb": 40, "Te": 51}, "density_g_per_cm3": 5.737, "youngs_modulus_gpa": null, "mean_coordination": 2.72, "mean_bond_length_angstrom": 2.824, "formation_energy_ev_per_atom": 0.044, "refractive_index": 5.007, "tauc_gap_ev": 0.566, "bulk_modulus_gpa": null, "shear_modulus_gpa": null, "hse06_gap_between_levels_at_gamma_ev": null, "failures": ["It gave no response to a field. As VASP had left it, its gap in r²SCAN is under 0.25 eV, which is too narrow for a finite field."], "structure_from_the_learned_potential": {"cubic_cell_side_angstrom": 15.0, "positions_angstrom": {"Ge": [[9.322, 10.847, 0.55], [2.98, 10.099, 4.508], [0.225, 8.773, 7.602], [13.341, 1.514, 6.108], [13.173, 0.669, 12.864], [13.322, 9.176, 13.315], [12.229, 4.448, 11.43], [2.369, 1.244, 0.403], [2.055, 12.057, 1.341]], "Sb": [[6.097, 8.562, 14.968], [5.778, 7.683, 4.386], [3.022, 12.361, 10.079], [3.265, 0.9, 9.326], [2.045, 0.226, 6.779], [13.389, 12.628, 5.544], [9.113, 13.759, 11.494], [10.366, 7.805, 2.258], [10.633, 9.201, 6.65], [5.781, 12.712, 1.419], [11.892, 11.396, 13.936], [12.719, 6.722, 14.141], [9.783, 6.797, 14.558], [7.035, 4.014, 6.063], [9.681, 13.029, 7.472], [9.619, 6.386, 8.613], [14.206, 1.81, 10.655], [1.921, 8.399, 10.701], [6.659, 3.739, 0.133], [0.921, 9.431, 13.856], [5.65, 7.389, 9.073], [5.368, 13.36, 11.731], [0.396, 9.989, 1.649], [9.651, 5.176, 3.239], [14.052, 5.43, 5.169], [1.718, 6.618, 2.297], [5.469, 3.948, 11.548], [12.836, 8.907, 10.718], [1.173, 14.711, 10.995], [7.003, 0.004, 7.164], [5.168, 1.052, 3.691], [0.171, 10.529, 9.653], [9.057, 1.932, 6.46], [9.379, 1.378, 0.234], [11.002, 14.275, 5.226], [1.036, 3.71, 11.864], [12.726, 1.819, 2.215], [3.881, 4.662, 2.557], [9.385, 2.27, 9.3], [9.824, 12.031, 3.737]], "Te": [[13.685, 13.116, 12.408], [4.062, 4.12, 14.12], [12.11, 11.431, 7.911], [2.033, 2.584, 3.308], [14.226, 2.158, 14.766], [2.748, 3.669, 9.601], [8.097, 8.742, 9.33], [14.417, 14.476, 7.701], [8.378, 6.821, 5.616], [8.287, 10.852, 5.802], [8.059, 4.323, 12.762], [0.15, 3.448, 6.826], [10.938, 14.798, 9.485], [2.1, 7.071, 8.18], [13.017, 7.313, 7.432], [5.073, 0.507, 0.834], [3.078, 12.599, 3.697], [4.41, 9.854, 10.513], [6.932, 6.273, 1.487], [7.257, 12.028, 10.079], [10.618, 6.632, 11.311], [6.943, 0.682, 11.266], [3.11, 0.725, 12.709], [3.647, 8.809, 2.307], [4.035, 5.591, 5.241], [3.993, 11.603, 14.56], [10.691, 3.898, 0.738], [14.867, 4.169, 2.466], [4.896, 6.711, 11.734], [0.49, 9.465, 5.061], [13.19, 11.716, 1.563], [14.511, 0.338, 3.919], [7.239, 4.747, 9.057], [14.468, 5.801, 10.738], [7.339, 2.807, 3.365], [4.804, 9.62, 6.26], [8.495, 9.209, 13.448], [11.204, 14.57, 1.332], [6.755, 13.824, 4.582], [11.901, 10.094, 4.223], [0.746, 14.158, 0.696], [11.563, 4.075, 5.082], [4.981, 2.037, 6.84], [1.39, 6.706, 14.454], [13.099, 7.165, 1.914], [8.006, 13.058, 14.661], [7.175, 9.944, 2.186], [10.713, 10.721, 11.058], [11.694, 3.777, 8.836], [3.53, 12.864, 7.36], [10.622, 1.371, 12.686]]}}, "structure_relaxed_by_dft": {"cubic_cell_side_angstrom": 15.158, "positions_angstrom": {"Ge": [[9.248, 10.879, 0.469], [3.111, 10.222, 4.473], [0.488, 8.946, 7.652], [13.383, 1.537, 6.22], [13.26, 0.615, 13.146], [13.177, 9.293, 13.593], [12.36, 4.52, 11.496], [2.486, 1.254, 0.298], [2.117, 12.205, 1.294]], "Sb": [[6.095, 8.479, 0.043], [5.809, 7.632, 4.399], [2.644, 12.149, 10.066], [3.207, 0.787, 9.376], [1.964, 0.091, 6.856], [13.502, 12.862, 5.689], [9.221, 14.029, 11.56], [10.465, 7.791, 2.403], [11.118, 9.235, 6.523], [5.795, 12.743, 1.435], [11.854, 11.621, 14.129], [12.789, 6.793, 14.414], [9.862, 6.819, 14.87], [7.065, 4.072, 6.099], [9.744, 12.824, 7.66], [9.741, 6.746, 8.648], [14.346, 1.728, 10.929], [2.154, 8.229, 10.786], [6.731, 3.804, 15.064], [0.666, 9.597, 13.972], [5.809, 7.552, 8.984], [5.697, 13.697, 12.414], [0.379, 10.179, 1.607], [9.833, 5.091, 3.223], [14.396, 5.415, 5.191], [1.738, 6.671, 2.268], [5.527, 4.039, 11.444], [12.566, 8.997, 10.996], [1.222, 14.842, 11.168], [7.179, 0.144, 7.077], [5.224, 1.082, 3.712], [0.301, 10.454, 9.887], [9.194, 2.133, 6.398], [9.49, 1.552, 0.218], [10.98, 14.27, 5.435], [1.007, 3.704, 12.03], [12.807, 1.725, 2.371], [3.837, 4.632, 2.417], [9.531, 2.37, 9.272], [9.998, 12.132, 3.713]], "Te": [[13.686, 13.219, 12.615], [4.154, 4.196, 14.025], [12.227, 11.398, 8.043], [2.046, 2.583, 3.267], [14.315, 2.039, 15.079], [2.687, 3.57, 9.729], [8.154, 9.034, 9.383], [14.483, 14.665, 7.857], [8.342, 6.704, 5.632], [8.571, 10.83, 5.764], [8.1, 4.576, 12.78], [0.16, 3.368, 6.863], [10.954, 14.978, 9.478], [2.252, 7.088, 8.2], [13.417, 7.553, 7.517], [5.073, 0.429, 0.879], [3.164, 12.723, 3.644], [4.504, 9.972, 10.513], [6.968, 6.177, 1.506], [7.06, 12.504, 10.257], [10.727, 6.765, 11.438], [7.211, 0.877, 11.983], [3.283, 0.722, 12.771], [3.657, 8.855, 2.267], [3.975, 5.553, 5.092], [4.026, 11.609, 14.713], [10.996, 3.932, 0.793], [14.979, 4.179, 2.535], [5.055, 6.819, 11.632], [0.619, 9.748, 5.133], [13.383, 11.964, 1.52], [14.55, 0.19, 4.047], [7.506, 4.98, 9.073], [14.658, 5.891, 11.023], [7.395, 2.817, 3.397], [4.921, 9.658, 6.224], [8.488, 9.117, 13.644], [11.14, 14.767, 1.412], [6.83, 14.019, 4.554], [12.222, 10.357, 4.056], [0.862, 14.315, 0.606], [11.72, 4.45, 5.263], [5.0, 1.889, 6.895], [1.383, 6.898, 14.591], [13.209, 7.262, 2.013], [7.959, 13.119, 14.724], [7.221, 9.992, 2.176], [10.56, 10.913, 11.416], [11.812, 3.926, 8.885], [3.348, 12.833, 7.41], [10.777, 1.424, 12.835]]}}, "structure_as_vasp_had_left_it": {"cubic_cell_side_angstrom": 15.112, "positions_angstrom": {"Ge": [[9.329, 10.948, 0.47], [3.035, 10.221, 4.593], [0.279, 8.804, 7.684], [13.393, 1.518, 6.215], [13.162, 0.635, 13.065], [13.293, 9.211, 13.462], [12.319, 4.407, 11.513], [2.458, 1.279, 0.348], [2.135, 12.169, 1.333]], "Sb": [[6.101, 8.562, 0.014], [5.823, 7.716, 4.454], [2.9, 12.34, 10.307], [3.239, 0.916, 9.371], [1.99, 0.088, 6.879], [13.512, 12.827, 5.534], [9.094, 13.828, 11.467], [10.417, 7.843, 2.309], [10.837, 9.268, 6.332], [5.837, 12.729, 1.368], [11.881, 11.499, 13.919], [12.833, 6.732, 14.342], [9.866, 6.817, 14.72], [7.059, 4.037, 6.092], [9.816, 12.929, 7.551], [9.778, 6.466, 8.717], [14.294, 1.777, 10.865], [2.044, 8.213, 10.757], [6.685, 3.775, 0.105], [0.792, 9.593, 13.926], [5.814, 7.457, 9.069], [5.439, 13.38, 11.831], [0.394, 10.143, 1.601], [9.675, 5.18, 3.227], [14.142, 5.396, 5.262], [1.763, 6.721, 2.301], [5.485, 4.002, 11.55], [12.846, 8.92, 10.828], [1.262, 14.878, 11.171], [6.906, 0.097, 7.158], [5.232, 1.113, 3.637], [0.215, 10.386, 9.872], [9.063, 1.956, 6.471], [9.431, 1.528, 0.219], [11.049, 14.381, 5.331], [1.028, 3.697, 12.063], [12.788, 1.808, 2.326], [3.855, 4.678, 2.5], [9.455, 2.26, 9.337], [9.928, 12.286, 3.619]], "Te": [[13.71, 13.211, 12.518], [4.127, 4.21, 14.15], [12.195, 11.349, 7.849], [2.021, 2.659, 3.312], [14.278, 2.077, 14.962], [2.676, 3.691, 9.735], [8.213, 8.846, 9.346], [14.478, 14.528, 7.819], [8.357, 6.71, 5.665], [8.451, 10.928, 5.655], [8.094, 4.279, 12.874], [0.171, 3.407, 6.879], [10.977, 14.85, 9.521], [2.137, 7.039, 8.154], [13.099, 7.455, 7.445], [5.06, 0.455, 0.834], [3.043, 12.713, 3.734], [4.448, 9.883, 10.544], [7.002, 6.271, 1.515], [7.207, 12.217, 9.949], [10.658, 6.601, 11.433], [6.977, 0.682, 11.458], [3.256, 0.855, 12.807], [3.684, 8.909, 2.363], [4.007, 5.62, 5.182], [4.003, 11.639, 14.623], [10.878, 3.948, 0.802], [14.916, 4.256, 2.534], [5.143, 6.801, 11.766], [0.516, 9.707, 5.21], [13.379, 11.968, 1.458], [14.564, 0.276, 4.002], [7.412, 4.802, 9.068], [14.575, 5.881, 11.084], [7.591, 2.622, 3.441], [4.873, 9.687, 6.335], [8.502, 9.178, 13.568], [11.179, 14.738, 1.356], [6.756, 13.972, 4.57], [12.091, 10.416, 3.925], [0.845, 14.269, 0.64], [11.568, 4.178, 5.216], [4.895, 2.037, 6.824], [1.548, 6.91, 14.566], [13.163, 7.258, 2.008], [7.987, 13.128, 14.687], [7.281, 10.017, 2.172], [10.693, 10.742, 11.268], [11.765, 3.792, 8.888], [3.52, 12.9, 7.587], [10.655, 1.412, 12.76]]}}, "notes_on_the_results": {"why_null": "Values of hse06_gap_between_levels_at_gamma_ev, youngs_modulus_gpa, bulk_modulus_gpa and shear_modulus_gpa that aren't known to be sound are left out."}, "run_times": ["melt and quench on a learned NEP in LAMMPS, and an anneal on PET-MAD-S 1.6, 6 runs (100 atoms): 884 to 2,025 s each on 4 vCPUs (AMD EPYC).", "r²SCAN+rVV10 relaxation in our DFT code, 6 runs (100 atoms): 71 to 249 s each on 8 vCPUs (AMD EPYC).", "r²SCAN optical spectrum and HSE06 levels in our DFT code, 6 runs (100 atoms): 145 to 332 s each on 16 vCPUs (AMD EPYC, Intel Xeon)."]}